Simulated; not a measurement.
{"formula": "MgIr2O6", "space_group": "P4_2/mnm", "property": "shifts of the vibrations at Γ with pressure", "method": {"name": "harmonic modes at Γ, from force constants by displacements in r²SCAN, in cells with 2% less and more volume, with the shape and atoms relaxed, in the same magnetic order", "program": "The DFT code, with our own scripts for the modes and their slopes", "known_error": "In our only test on a metal, Sb, the slope was nearly twice the measured one, while in 14 insulators without moments, half of 62 measured slopes, all under 10 cm⁻¹ per GPa, were met within 0.4."}, "notes": ["A Grüneisen parameter is −d ln ν/d ln V, and a slope is that times the frequency over the bulk modulus, both at zero pressure and 0 K.", "In our tests, two codes' Grüneisen parameters differed by up to 0.15 for lines above 170 cm⁻¹, and mostly by up to 0.4 for those from 90 to 150, and none under 90 was compared. For a line near 90 cm⁻¹ that pressure softens fast, they were −5.9 and −4.4.", "In our tests on 20 non-magnetic metals in r²SCAN, 1.5 times the k-points along each axis changed the highest line's Grüneisen parameter by 3% or less in 18, and by 10 and 14% in the other two.", "The k-points can move a metal's low modes far: in our tests a denser mesh raised one by half in one metal, and made a large imaginary one real in another.", "The values leave out spin–orbit coupling.", "The remaining notes are on the crystal's structure and ground state.", "Without a U, r²SCAN can turn an insulating oxide or halide with moments into a metal.", "The magnetic orders were compared without spin–orbit coupling, which is strong on Ir, and can change which is lowest.", "r²SCAN can give a metal moments that are too large, or that the real one lacks, and can choose the wrong order."], "caution": "Some of these results are doubtful; see the notes after them.", "structure": {"cell": {"a": 4.519, "c": 9.289}, "sites": [["Mg", "2a", 0, 0, 0], ["Ir", "4e", 0, 0, 0.3318], ["O", "4f", 0.3137, 0.3137, 0], ["O", "8j", 0.3008, 0.3008, 0.3306]], "relaxed_in": "r²SCAN", "starting_structure": "a guess, made by putting other elements into another crystal's structure, and relaxing or resizing it with learned potentials"}, "values": {"highest_mode_slope_cm-1_per_GPa": 5.2, "highest_mode_gruneisen_parameter": 1.56, "least_gruneisen_parameter_of_modes_from_50_cm-1": -3.6, "modes": [{"frequency_cm-1": 106, "symmetry": "Eg", "allowed_in": "Raman", "gruneisen_parameter": 0.7, "slope_cm-1_per_GPa": 0.3, "kinetic_energy_and_motion": "Ir 87%"}, {"frequency_cm-1": 154, "symmetry": "B1g", "allowed_in": "Raman", "gruneisen_parameter": -3.6, "slope_cm-1_per_GPa": -2.5, "kinetic_energy_and_motion": "O 100%"}, {"frequency_cm-1": 166, "symmetry": "Eu", "allowed_in": "infrared", "gruneisen_parameter": 0.7, "slope_cm-1_per_GPa": 0.5, "kinetic_energy_and_motion": "Ir 72%, Mg 18%"}, {"frequency_cm-1": 170, "symmetry": "B1u", "allowed_in": "neither Raman nor infrared", "gruneisen_parameter": 0.92, "slope_cm-1_per_GPa": 0.7, "kinetic_energy_and_motion": "Ir 91%"}, {"frequency_cm-1": 215, "symmetry": "B2g", "allowed_in": "Raman", "gruneisen_parameter": 1.09, "slope_cm-1_per_GPa": 1.0, "kinetic_energy_and_motion": "Ir 87%"}, {"frequency_cm-1": 222, "symmetry": "Eg", "allowed_in": "Raman", "gruneisen_parameter": 0.86, "slope_cm-1_per_GPa": 0.8, "kinetic_energy_and_motion": "Ir 98%"}, {"frequency_cm-1": 235, "symmetry": "A1u", "allowed_in": "neither Raman nor infrared", "gruneisen_parameter": -0.68, "slope_cm-1_per_GPa": -0.7, "kinetic_energy_and_motion": "O 100%"}, {"frequency_cm-1": 273, "symmetry": "A1g", "allowed_in": "Raman", "gruneisen_parameter": 0.95, "slope_cm-1_per_GPa": 1.2, "kinetic_energy_and_motion": "Ir 98%"}, {"frequency_cm-1": 294, "symmetry": "Eu", "allowed_in": "infrared", "gruneisen_parameter": 0.31, "slope_cm-1_per_GPa": 0.4, "kinetic_energy_and_motion": "O 53%, Mg 45%"}, {"frequency_cm-1": 319, "symmetry": "A2g", "allowed_in": "neither Raman nor infrared", "gruneisen_parameter": 0.1, "slope_cm-1_per_GPa": 0.1, "kinetic_energy_and_motion": "O 100%"}, {"frequency_cm-1": 323, "symmetry": "Eu", "allowed_in": "infrared", "gruneisen_parameter": 1.09, "slope_cm-1_per_GPa": 1.6, "kinetic_energy_and_motion": "O 50%, Mg 36%"}, {"frequency_cm-1": 337, "symmetry": "Eu", "allowed_in": "infrared", "gruneisen_parameter": 1.33, "slope_cm-1_per_GPa": 2.0, "kinetic_energy_and_motion": "Mg 47%, O 34%, Ir 19%"}, {"frequency_cm-1": 354, "symmetry": "Eg", "allowed_in": "Raman", "gruneisen_parameter": 0.44, "slope_cm-1_per_GPa": 0.7, "kinetic_energy_and_motion": "O 92%"}, {"frequency_cm-1": 359, "symmetry": "B1g", "allowed_in": "Raman", "gruneisen_parameter": 0.41, "slope_cm-1_per_GPa": 0.7, "kinetic_energy_and_motion": "O 100%"}, {"frequency_cm-1": 365, "symmetry": "Eu", "allowed_in": "infrared", "gruneisen_parameter": 1.09, "slope_cm-1_per_GPa": 1.8, "kinetic_energy_and_motion": "O 59%, Mg 33%"}, {"frequency_cm-1": 369, "symmetry": "B1u", "allowed_in": "neither Raman nor infrared", "gruneisen_parameter": 1.47, "slope_cm-1_per_GPa": 2.4, "kinetic_energy_and_motion": "Mg 79%, O 18%"}, {"frequency_cm-1": 379, "symmetry": "A2u", "allowed_in": "infrared", "gruneisen_parameter": 1.21, "slope_cm-1_per_GPa": 2.0, "kinetic_energy_and_motion": "Mg 76%"}, {"frequency_cm-1": 401, "symmetry": "B2u", "allowed_in": "neither Raman nor infrared", "gruneisen_parameter": 0.31, "slope_cm-1_per_GPa": 0.6, "kinetic_energy_and_motion": "O 100%"}, {"frequency_cm-1": 412, "symmetry": "A2g", "allowed_in": "neither Raman nor infrared", "gruneisen_parameter": 0.35, "slope_cm-1_per_GPa": 0.7, "kinetic_energy_and_motion": "O 100%"}, {"frequency_cm-1": 502, "symmetry": "Eg", "allowed_in": "Raman", "gruneisen_parameter": 1.41, "slope_cm-1_per_GPa": 3.2, "kinetic_energy_and_motion": "O 100%"}, {"frequency_cm-1": 513, "symmetry": "B2g", "allowed_in": "Raman", "gruneisen_parameter": 1.43, "slope_cm-1_per_GPa": 3.3, "kinetic_energy_and_motion": "O 93%; stretches Mg–O and Ir–O"}, {"frequency_cm-1": 525, "symmetry": "Eu", "allowed_in": "infrared", "gruneisen_parameter": 1.74, "slope_cm-1_per_GPa": 4.1, "kinetic_energy_and_motion": "O 90%; stretches Mg–O"}, {"frequency_cm-1": 533, "symmetry": "A2u", "allowed_in": "infrared", "gruneisen_parameter": 1.8, "slope_cm-1_per_GPa": 4.3, "kinetic_energy_and_motion": "O 74%, Mg 16%; stretches Mg–O"}, {"frequency_cm-1": 543, "symmetry": "Eg", "allowed_in": "Raman", "gruneisen_parameter": 1.62, "slope_cm-1_per_GPa": 3.9, "kinetic_energy_and_motion": "O 97%; stretches Ir–O"}, {"frequency_cm-1": 553, "symmetry": "B1u", "allowed_in": "neither Raman nor infrared", "gruneisen_parameter": 1.52, "slope_cm-1_per_GPa": 3.8, "kinetic_energy_and_motion": "O 84%; stretches Ir–O and Mg–O"}, {"frequency_cm-1": 586, "symmetry": "A2u", "allowed_in": "infrared", "gruneisen_parameter": 1.49, "slope_cm-1_per_GPa": 3.9, "kinetic_energy_and_motion": "O 95%; stretches Ir–O"}, {"frequency_cm-1": 588, "symmetry": "A1g", "allowed_in": "Raman", "gruneisen_parameter": 1.31, "slope_cm-1_per_GPa": 3.5, "kinetic_energy_and_motion": "O 99%"}, {"frequency_cm-1": 624, "symmetry": "B1u", "allowed_in": "neither Raman nor infrared", "gruneisen_parameter": 1.33, "slope_cm-1_per_GPa": 3.7, "kinetic_energy_and_motion": "O 93%; stretches Ir–O"}, {"frequency_cm-1": 630, "symmetry": "Eg", "allowed_in": "Raman", "gruneisen_parameter": 2.25, "slope_cm-1_per_GPa": 6.3, "kinetic_energy_and_motion": "O 96%; stretches Ir–O"}, {"frequency_cm-1": 643, "symmetry": "Eu", "allowed_in": "infrared", "gruneisen_parameter": 1.94, "slope_cm-1_per_GPa": 5.5, "kinetic_energy_and_motion": "O 94%; stretches Ir–O"}, {"frequency_cm-1": 654, "symmetry": "B2g", "allowed_in": "Raman", "gruneisen_parameter": 1.51, "slope_cm-1_per_GPa": 4.4, "kinetic_energy_and_motion": "O 94%; stretches Ir–O"}, {"frequency_cm-1": 664, "symmetry": "Eu", "allowed_in": "infrared", "gruneisen_parameter": 1.96, "slope_cm-1_per_GPa": 5.8, "kinetic_energy_and_motion": "O 91%; stretches Ir–O"}, {"frequency_cm-1": 674, "symmetry": "A1g", "allowed_in": "Raman", "gruneisen_parameter": 1.73, "slope_cm-1_per_GPa": 5.2, "kinetic_energy_and_motion": "O 100%; stretches Ir–O"}, {"frequency_cm-1": 682, "symmetry": "A2u", "allowed_in": "infrared", "gruneisen_parameter": 1.94, "slope_cm-1_per_GPa": 5.9, "kinetic_energy_and_motion": "O 98%; stretches Ir–O"}, {"frequency_cm-1": 697, "symmetry": "B1u", "allowed_in": "neither Raman nor infrared", "gruneisen_parameter": 2.4, "slope_cm-1_per_GPa": 7.5, "kinetic_energy_and_motion": "O 98%; stretches Ir–O"}, {"frequency_cm-1": 736, "symmetry": "B2g", "allowed_in": "Raman", "gruneisen_parameter": 1.4, "slope_cm-1_per_GPa": 4.6, "kinetic_energy_and_motion": "O 100%; stretches Ir–O"}, {"frequency_cm-1": 746, "symmetry": "A1g", "allowed_in": "Raman", "gruneisen_parameter": 1.56, "slope_cm-1_per_GPa": 5.2, "kinetic_energy_and_motion": "O 100%; stretches Ir–O"}], "bulk_modulus_GPa": 224, "percent_change_of_axes_for_1_percent_of_volume": {"a": 0.4, "c": 0.21}}, "ground_state": {"method": "r²SCAN", "program": "dft", "energy_above_hull_meV_per_atom": 0, "magnetic_order": "antiferromagnetic"}, "notes_on_the_results": {"notes": ["If it's really a metal, free electrons largely hide the infrared lines.", "A separate calculation of its harmonic spectrum, by frozen waves, found no imaginary mode at its own wavevectors.", "The remaining notes are on the crystal's structure and ground state.", "Spin–orbit coupling takes the ground state's density of states at the Fermi level from 0.22 to 0.16 per eV per atom.", "By the formula's charges, its Ir has four 5d electrons, and in an octahedron spin–orbit coupling usually leaves such an ion with no moment (J = 0). So the real crystal may well have no moments on Ir, and no order of them. In our tests K₂OsBr₆ and Ba₂YIrO₆ kept their moments even with the coupling, though both are really non-magnetic (Warzanowski et al., doi:10.1103/PhysRevB.108.125120, 2023; and Hammerath et al., arXiv:1707.06027, 2017).", "Spin–orbit coupling takes the ground state's largest spin moment from 0.38 to 0.14 μB."]}, "run_times": {"this_property": ["r²SCAN relaxation in a fixed cell, 5 runs (18 atoms, 486 k-points, spin-polarised): from 37 s (2 steps) to 63 s (4 steps) on 16 vCPUs (AMD EPYC), summing to 4.3 min.", "r²SCAN finite-difference Γ-point phonons with their ground state, 3 runs (18 atoms, 486 k-points, spin-polarised): 29 to 32 min each on 16 vCPUs (Intel Xeon), summing to 92 min.", "Together these used 26 vCPU-hours."]}}